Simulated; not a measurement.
{"formula": "Sr2Zn2O2SeS", "space_group": "P3m1", "property": "point defect", "of": {"defect": "N on Se's site"}, "method": {"name": "r²SCAN supercell at one k-point, searched from several starting structures in PBEsol, relaxed in VASP, given its energies by single points in our DFT code, corrected for its size, and set against HSE06's band edges", "program": "VASP 6.6.1 for the supercells' structures, with our DFT code for their energies, our DFT code for the band edges and the permittivity, and pydefect 0.10.1 for the correction", "known_error": "Twenty-four acceptors' levels were 0.26 eV from measured ones on average, and mostly too deep; formation energies were 0.5 eV off for Schottky and Frenkel pairs, nearly all in halides, and a like calculation of neutral oxygen vacancies was 0.8 eV off. All those tests but the oxygen vacancies' had VASP's energies for the supercells, and not our DFT code's. The cells weren't relaxed again in our DFT code, which would usually change the energies only slightly. A capture's relaxation and emission peak are more sensitive to that."}, "notes": ["Charges from +1 to −1 were calculated, in a supercell of 56 atoms whose images lie 10.5 Å apart. There, at one mean-value k-point, away from Γ, VASP relaxed ten defect structures with PBEsol, and then, with r²SCAN, the best at each charge that the defect held. A relaxation stops, often at its first step in the second functional, once it is predicted to gain under 4 meV more in the first or 8 meV in the second, and that gain is counted. One that runs out of steps may have up to 50 meV left. The size correction (after Kumagai and Oba) uses a static permittivity of 9.2 to 10.9 by axis.", "N₂ and O₂ are taken as no richer than at 1000 K and 1 bar, and all else is at 0 K.", "Each charge's spin was chosen at a k-point that splits degenerate levels, and in PBEsol unless another came close there, so a higher one may be the true one. Only the nearest neighbours are listed, so longer bonds may be left out. HSE06 often makes so wide a gap too narrow, by a few tenths of an eV or, in the widest, by over 2 eV, so levels may lie further from one edge or both than is given, and one just inside the true gap may be missed. The edges' error also passes into the formation energies of charged states, and of those with a shallow or localised carrier.", "The remaining notes are on the crystal's structure and ground state.", "The gap in r²SCAN is typically 20 to 30% too narrow, by our tests."], "caution": "Some of these results are doubtful; see the notes after them.", "values": {"host_band_gap_eV": 3.1, "stable_charges": null, "transition_levels": [{"charges": "0/-1", "above_valence_band_eV": null, "below_conduction_band_eV": null}], "formation_energy_with_fermi_level_at_valence_band_top_eV": {"0": 2.77, "-1": 3.75}, "formation_energy_with_fermi_level_in_mid_gap_eV": 2.2, "growth_for_these_energies": {"favours_the_defect": "most", "chemical_potentials_from_elements_at_0_K_eV": {"N": -1.03, "Se": -1.99}, "in_equilibrium_with": ["N₂ gas at 1000 K and 1 bar", "solid ZnO from the Materials Project", "solid SrSe from the Materials Project", "solid Sr₄Zn₅₁ from the Materials Project", "solid SrZnO₂ from the Materials Project"]}, "unpaired_electrons": {"0": 1, "-1": 0}, "capture_of_a_carrier": {"charge_before": 0, "captures": "electron", "zero_phonon_line_eV": 2.13, "relaxation_energy_eV": null, "mean_phonon_energy_meV": null, "huang_rhys_factor": null, "classical_barrier_to_nonradiative_capture_eV": null, "emission_peak_if_radiative_eV": null, "emission_width_at_300_K_eV": null}}, "structure": {"cell": {"a": 3.968, "c": 11.684}, "sites": [["Sr", "1a", 0, 0, 0], ["Sr", "1b", "1/3", "2/3", 0.4887], ["Zn", "1c", "2/3", "1/3", 0.2643], ["Zn", "1c", "2/3", "1/3", 0.7754], ["O", "1c", "2/3", "1/3", 0.4257], ["O", "1c", "2/3", "1/3", 0.9369], ["Se", "1a", 0, 0, 0.6931], ["S", "1b", "1/3", "2/3", 0.1945]], "relaxed_in": "r²SCAN", "starting_structure": "a calculated one from the Open Quantum Materials Database"}, "ground_state": {"method": "r²SCAN", "program": "our DFT code", "energy_above_hull_meV_per_atom": 3, "magnetic_order": "none"}, "notes_on_the_results": {"notes": ["Aligned by the mean electrostatic potential, HSE06's valence-band top lies 0.39 eV below r²SCAN's, and its conduction-band bottom 0.18 eV above r²SCAN's, whose gap is 2.53 eV with the supercell's settings. Unless it is said below, a deep level stays put while those edges move, so its depth changes by that edge's shift.", "The formation energies and levels are from single points in our DFT code with r²SCAN, at the same k-point, on the structures that VASP relaxed: the perfect cell's and the defect's at charges of +1, 0 and −1. The elements' energies are our DFT code's too, as the chemical potentials are. The structures, the spins, the orbitals that decide which states count and the relaxation that follows a capture are VASP's. So are r²SCAN's own gap and band edges above.", "At a charge of −1, it has 3 Zn at 1.98 Å and 3 Sr at 3.10 Å, where Se had 3 Zn at 2.48 Å and 3 Sr at 3.31 Å. At a charge of 0, with one unpaired electron and 76% of the atoms' spin on one N, it has 3 Zn at 1.99 Å, where Se had 3 Zn at 2.48 Å and 3 Sr at 3.31 Å (of which 3 Sr are now 3.67 Å away), and lies 0.5 Å off the site. At a charge of +1, with two unpaired electrons and 45% of the atoms' spin on one N, it has 3 Zn at 1.99 Å, where Se had 3 Zn at 2.48 Å and 3 Sr at 3.31 Å (of which 3 Sr are now 3.73 Å away), and lies 0.5 Å off the site.", "These energies put the crystal 3 meV per atom above its competing phases of other formulas, which is within the functional's error, so it is taken as level with them, which narrows the chemical potentials' range or fixes them.", "At a charge of 0 the defect can capture an electron from the conduction-band bottom, which frees 2.13 eV. The energy that the atoms then give to phonons is too sensitive to the small forces that were left on the initial structure, so it isn't given, and nor is what follows from it. Any error in HSE06's gap passes into these energies.", "The energy at a charge of +1 turns on whether one of its orbitals shifts with a band edge from r²SCAN to HSE06, so neither that nor its levels are settled. Whether a charge more positive than 0 is stable isn't known, since that turns on an energy that this method can't give.", "With two or more holes, this defect may have a lower structure than the search found, since the atoms around it can then bond or move in more ways than were tried. So the values that this is likeliest to change aren't given, and the others are for the structures that were found."]}, "run_times": {"this_property": ["Our DFT code, r²SCAN single point (8 atoms, 72 k-points): 7 s on 4 vCPUs (AMD EPYC).", "Our DFT code, HSE06 single point (8 atoms, 72 k-points): 36 s on 16 vCPUs (AMD EPYC).", "Our DFT code, r²SCAN single point with band energies (8 atoms, 144 k-points, bands at 4 k-points): 7 s on 4 vCPUs (AMD EPYC).", "Our DFT code, r²SCAN DFPT Γ-point phonons, permittivity and Born charges with their ground state (8 atoms, 144 k-points, further k-points of its own for the field's response): 40 s on 16 vCPUs (AMD EPYC).", "pydefect, finite-size charge corrections, 12 runs: 2 to 3 s each on 4 vCPUs (AMD EPYC), summing to 25 s.", "Our DFT code, r²SCAN single point, 4 runs (56 atoms, 1 k-point): from 26 s to 48 s (spin-polarised, charged cell) on 4 vCPUs (Intel Xeon), summing to 2.3 min.", "Its runs, timed or not, include those on the perfect crystal, and any on an element, but not those behind its hull of competing phases."]}}